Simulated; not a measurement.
{"formula": "WCoRu", "space_group": "Ima2", "property": "a calculation that gave no result", "of": {"calculation": "magnetocrystalline anisotropy", "settings": {"functional": "r2SCAN", "self-consistent": false}}, "method": {"name": "magnetocrystalline anisotropy, for the crystal as relaxed in r²SCAN", "program": "dft"}, "notes": ["The remaining notes are on the crystal's structure and ground state.", "r²SCAN puts the magnetic metals Cr, Fe and Co too low in energy beside many of their compounds, so one that has been made can seem unstable, most of all where that element is among its competing phases."], "caution": "The crystal's structure or ground state is in some doubt; see the notes after the results.", "structure": {"cell": {"a": 4.667, "b": 5.905, "c": 5.768}, "sites": [["W", "4b", 0.25, 0.1536, 0], ["Co", "4a", 0, 0, 0.3493], ["Ru", "4b", 0.25, 0.652, 0.2067]], "relaxed_in": "r²SCAN", "starting_structure": "a calculated one from the Alexandria database"}, "ground_state": {"method": "r²SCAN", "program": "dft", "energy_above_hull_meV_per_atom": 119, "magnetic_order": "ferromagnetic", "kind_of_order_is_decided_in_this_method": false}, "notes_on_the_results": {"notes": ["The anisotropy is not settled, since the spins' response to spin–orbit coupling comes out unstable. An unstable response may be the method's fault, or the calculated collinear order may be no minimum.", "The remaining notes are on the crystal's structure and ground state.", "The magnetic order is undecided, since the lowest states are too close to rank with confidence. DFT often gives a metal weak moments that the real one lacks, so this one's may not be real."]}, "run_times": {"this_calculation": ["r²SCAN single point with force-theorem magnetic anisotropy, stopped by an error, 3 runs (6 atoms, 8×8×8 k-mesh, spin-polarised): 28 to 92 s each on 16 vCPUs, summing to 2.9 min."]}}